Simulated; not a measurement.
{"formula": "Cs3KF4", "space_group": "Cmmm", "property": "spin–orbit splittings at the band edges", "method": {"name": "r²SCAN with spin–orbit coupling", "program": "dft", "known_error": "In our tests on 11 semiconductors with no atom heavier than tellurium, r²SCAN's split-off energies were typically 5% under the measured ones (in Carrier and Wei, arXiv:cond-mat/0403409), while its gaps are usually too narrow, and its spin splittings have had only one test against measurement (Sakano et al., arXiv:1205.3005)."}, "notes": ["The bands, and so the gap, were made self-consistent with spin–orbit coupling, with no atom moved.", "The crystal has an inversion, which with time reversal keeps every level twofold, so no band's spins are split.", "Coordinates of k are in the reciprocal axes of the conventional cell.", "The remaining notes are on the crystal's structure and ground state.", "The gap of a halide in r²SCAN is typically 25 to 35% too narrow, by our tests."], "values": {"r²SCAN_gap_without_the_coupling_eV": 6.04, "r²SCAN_gap_with_the_coupling_eV": 5.97, "valence_top_at": "zone-boundary point k = (0, 1, 0.5)", "conduction_bottom_at": "Γ", "valence_split_off_energy_eV": 0.21, "valence_spin_splitting_meV": 0, "valence_spin_splitting_coefficient_α_eV_Å": 0, "conduction_spin_splitting_meV": 0, "conduction_spin_splitting_coefficient_α_eV_Å": 0}, "structure": {"cell": {"a": 8.298, "b": 11.701, "c": 4.138}, "sites": [["Cs", "2a", 0, 0, 0], ["Cs", "4f", 0.25, 0.25, 0.5], ["K", "2b", 0.5, 0, 0], ["F", "4h", 0.2685, 0, 0.5], ["F", "4i", 0, 0.2627, 0]], "relaxed_in": "r²SCAN", "starting_structure": "a calculated one from the Alexandria database"}, "ground_state": {"method": "r²SCAN", "program": "dft", "energy_above_hull_meV_per_atom": 25, "magnetic_order": "none"}, "notes_on_the_results": {"notes": ["Without the coupling, the valence edge at the zone-boundary point k = (0, 1, 0.5) has three levels within 124 meV. With it, the second pair of levels there lies 49 meV lower than the first, and the third 261 meV lower. That fits one threefold level which the crystal field has split, with a split-off energy of 209 meV, though the levels' orbitals weren't examined.", "Without the coupling, the conduction edge isn't a threefold level that lies clear of the other bands, so it gets no split-off energy."]}, "run_times": {"this_property": ["r²SCAN+SOC single point with band energies (8 atoms, 54 k-points, with a search for the band edges over many further k-points): 8 s on 16 vCPUs (Intel Xeon)."]}}